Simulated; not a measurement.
{"formula": "VFeP", "space_group": "P2_1/m", "property": "relaxed structure and formation energy", "method": {"name": "r²SCAN", "program": "dft", "known_error": "On magnetic metals in our tests, it missed measured formation enthalpies by 0.08 eV per atom and volumes by 2% on average. Its competing phases and elements may have used any of our builds. Put on one zero, their energies agreed within 0.13 meV per atom in nine of ten, but about one magnetic run in fifty ended in another state."}, "notes": ["A learned potential took the relaxation's first steps, and DFT finished it. No distortion of lower symmetry was looked for, except any that an order of spins or orbitals brings, so the crystal may be unstable against one.", "The hull is built from a list of measured and predicted phases of these elements, in the same method. Most of those were relaxed by a learned potential and then loosely by DFT, which in a few left the potential's cell as it was.", "In our tests the cohesive energies of 22 transition metals missed by 0.4 eV per atom on average, and a compound carries its elements' errors in proportion.", "The states at the Fermi level are averaged over about 0.1 eV.", "A label such as V1 counts that element's sites, in the structure's order.", "The formation energy is relative to bcc V, ferromagnetic bcc Fe and black P (measured enthalpies usually start from red P or else from white P, which lies higher).", "r²SCAN puts the magnetic metals Cr, Fe and Co too low in energy beside many of their compounds, so one that has been made can seem unstable, most of all where that element is among its competing phases. In our tests, the formation energies of CoSb, Co₂P, Zr₂Co, HfCo₂, FeGe, FeSi and Cr₃Si lay about 0.1 to 0.2 eV per atom above measured ones, but those of Pt's alloys with Cr or Fe (CrPt₃, FePt, FePt₃ and Fe₃Pt) lay about as far below.", "r²SCAN can give a metal moments that are too large, or that the real one lacks, and can choose the wrong order."], "values": {"formation_energy_eV_per_atom": -0.686, "energy_above_hull_meV_per_atom": 22, "cohesive_energy_eV_per_atom": 4.93, "band_gap_eV": 0.0, "states_at_fermi_level_per_eV_per_atom": 0.31, "unenhanced_sommerfeld_coefficient_mJ_per_K2_per_mol_of_atoms": 0.74, "density_g_per_cm3": 6.65, "volume_Å3_per_atom": 11.46, "magnetic_order": "antiferromagnetic", "kind_of_order_is_decided_in_this_method": true, "net_moment_μB_per_formula_unit": 0.0, "dimensions_of_bonding": 3, "is_polar": false, "nearest_neighbours_Å": {"Fe–P": 2.17, "V–P": 2.4}, "neighbours": {"V1": "5 P (1 at 2.40, 2 at 2.46 and 2 at 2.50 Å), 7 Fe at 2.62 to 2.75 Å and 3 V (1 at 3.03, 1 at 3.07 and 1 at 3.11 Å) [1 more P at 3.26 Å]", "V2": "5 P (1 at 2.45 and 4 at 2.49 Å), 5 Fe (2 at 2.69, 2 at 2.71 and 1 at 2.74 Å) and 5 V at 2.96 to 3.11 Å", "V3": "5 P (1 at 2.47, 2 at 2.50 and 2 at 2.51 Å), 6 Fe (2 at 2.66, 3 at 2.70 and 1 at 2.95 Å) and 4 V (2 at 3.03, 1 at 3.07 and 1 at 3.09 Å) [1 more P at 3.39 Å]", "Fe1": "4 P (2 at 2.20 and 2 at 2.22 Å), 3 Fe (1 at 2.50 and 2 at 2.51 Å) and 5 V (2 at 2.66, 2 at 2.69 and 1 at 2.70 Å) [FeP₄ tetrahedron, angles 101 to 116°]", "Fe2": "4 P (2 at 2.17, 1 at 2.22 and 1 at 2.23 Å), 2 Fe at 2.56 Å and 6 V at 2.62 to 2.74 Å [FeP₄ tetrahedron, angles 99 to 117°]", "Fe3": "4 P (1 at 2.25, 1 at 2.28 and 2 at 2.30 Å), 1 Fe at 2.50 Å and 7 V at 2.69 to 2.95 Å [FeP₄ tetrahedron, angles 97 to 117°]", "P1": "5 Fe (1 at 2.20, 2 at 2.22 and 2 at 2.30 Å) and 4 V (1 at 2.40, 1 at 2.47 and 2 at 2.51 Å)", "P2": "3 Fe (1 at 2.20, 1 at 2.22 and 1 at 2.25 Å) and 6 V (2 at 2.46, 2 at 2.49 and 2 at 2.50 Å) [PFe₃V₆ tricapped trigonal prism]", "P3": "4 Fe (2 at 2.17, 1 at 2.23 and 1 at 2.28 Å) and 5 V (1 at 2.45, 2 at 2.49 and 2 at 2.50 Å)"}, "lowest_mixture_of_other_formulas": [{"formula": "V4P3", "space_group": "Cmcm", "share_of_atoms": 0.583, "formation_energy_eV_per_atom": -0.933, "structure_is_from": "the Materials Project"}, {"formula": "Fe3P", "space_group": "I-4", "share_of_atoms": 0.333, "formation_energy_eV_per_atom": -0.264, "structure_is_from": "the Materials Project"}, {"formula": "Fe", "share_of_atoms": 0.083}], "energy_above_that_mixture_meV_per_atom": -53}, "structure": {"cell": {"a": 5.857, "b": 3.481, "c": 10.12, "beta": 91.19}, "sites": [["V", "2e", 0.0274, 0.25, 0.2088], ["V", "2e", 0.5309, 0.25, 0.117], ["V", "2e", 0.6507, 0.25, 0.4159], ["Fe", "2e", 0.0059, 0.25, 0.5897], ["Fe", "2e", 0.1438, 0.25, 0.9603], ["Fe", "2e", 0.6354, 0.25, 0.707], ["P", "2e", 0.2289, 0.25, 0.4177], ["P", "2e", 0.2606, 0.25, 0.7526], ["P", "2e", 0.768, 0.25, 0.9207]], "relaxed_in": "r²SCAN", "before_relaxation": {"source": "a calculated one from the Alexandria database", "space_group": "P2_1/m", "cell": {"a": 5.868, "b": 3.488, "c": 10.082, "beta": 90.55}, "sites": [["V", "2e", 0.0203, 0.25, 0.2099], ["V", "2e", 0.5303, 0.25, 0.1167], ["V", "2e", 0.6532, 0.25, 0.4215], ["Fe", "2e", 0.0128, 0.25, 0.59], ["Fe", "2e", 0.1446, 0.25, 0.9599], ["Fe", "2e", 0.638, 0.25, 0.7061], ["P", "2e", 0.2359, 0.25, 0.4137], ["P", "2e", 0.2701, 0.25, 0.7507], ["P", "2e", 0.766, 0.25, 0.9164]]}}, "notes_on_the_results": {"notes": ["Through its 5 P, V1 shares edges with 5 V and 7 Fe, and corners with 11 V (V–P–V 118 to 139°) and 5 Fe. Through its 5 P, V2 shares edges with 7 V and 5 Fe, and corners with 8 V (V–P–V 135 to 138°) and 8 Fe. Through its 5 P, V3 shares edges with 6 V and 6 Fe, and corners with 7 V (V–P–V 118 to 139°) and 9 Fe. Through its 4 P, Fe1 shares edges with 5 V and 3 Fe, and corners with 8 V and 8 Fe (Fe–P–Fe 103 to 143°). Through its 4 P, Fe2 shares edges with 6 V and 2 Fe, and corners with 9 V and 7 Fe (Fe–P–Fe 106 to 127°). Through its 4 P, Fe3 shares edges with 7 V and 1 Fe, and corners with 5 V and 11 Fe (Fe–P–Fe 98 to 143°).", "The crystal lies 22 meV per atom above another structure of this formula, one from the Materials Project in space group Pnma. That structure has a formation energy of −0.708 eV per atom and 11.2 Å³ per atom, and is listed with 12 atoms in its primitive cell. On its own mesh of k-points, that structure's gap is zero in r²SCAN (a full calculation may find another magnetic order, and a gap that differs by about 1 eV). The Materials Project or the COD lists a sample in that space group."]}, "run_times": {"relaxation_and_ground_state": ["The learned potential PET-OMat, first guess at the structure, which DFT may not use (18 atoms): 10 s on 4 vCPUs (Intel Xeon).", "r²SCAN single point, 3 runs (18 atoms, spin-polarised): from 67 s (210 k-points, light settings) to 3.4 min (48 k-points) on 16 vCPUs (Intel Xeon), summing to 6.3 min.", "r²SCAN relaxation, 11 runs: from 18 s (18 atoms, 180 k-points, 6 steps) to 4.1 min (36 atoms, 96 k-points, spin-polarised, 15 steps) on 16 vCPUs (Intel Xeon), summing to 19 min.", "r²SCAN single point, 92 runs: from 14 s (18 atoms, 210 k-points, light settings) to 3.5 min (18 atoms, 440 k-points, spin-polarised) on 16 vCPUs, summing to 91 min.", "r²SCAN single point (18 atoms, 48 k-points, spin-polarised): 49 s on 4 vCPUs (Intel Xeon).", "r²SCAN relaxation, with its SCF unconverged (18 atoms, 150 k-points, spin-polarised, 1 step): 8.6 min on 16 vCPUs (Intel Xeon).", "r²SCAN relaxation (18 atoms, 150 k-points, spin-polarised, 11 steps): 38 min on 16 vCPUs (Intel Xeon).", "r²SCAN single point with band energies (18 atoms, 440 k-points, bands at 323 k-points, spin-polarised): 5.2 min on 16 vCPUs (Intel Xeon).", "Together these used 45 vCPU-hours."]}}